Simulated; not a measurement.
{"formula": "BaMgO2", "space_group": "Cmcm", "property": "point defect", "of": {"defect": "N on O's site", "site": ["O", "4c", 0, 0.6887, 0.25]}, "method": {"name": "HSE06 supercell at one k-point, with the atoms held where r²SCAN left them after a search in PBEsol, and corrected for its size", "program": "VASP 6.6.1, with our DFT code for the band gap and the permittivities, and pydefect 0.10.1 for the correction"}, "notes": ["Charges from +1 to −1 were calculated, in a supercell of 48 atoms whose images lie 10.0 Å apart. There, at one mean-value k-point, away from Γ, VASP relaxed eleven defect structures with PBEsol, and then, with r²SCAN, the best at each charge that the defect held. A relaxation stops, often at its first step in the second functional, once it is predicted to gain under 4 meV more in the first or 8 meV in the second, and that gain is counted. One that runs out of steps may have up to 50 meV left. The size correction (after Kumagai and Oba) uses a static permittivity of 13 to 21 by axis. Of two sites it is on the one that is lowest at a charge of −1, by 0.28 eV in PBEsol. Its other charges were started only there, and on another site its levels may differ.", "Each charge's spin was chosen at a k-point that splits degenerate levels, and in PBEsol unless another came close there, so a higher one may be the true one. Only the nearest neighbours are listed, so longer bonds may be left out.", "The remaining notes are on the crystal's structure and ground state.", "The gap in r²SCAN is typically 20 to 30% too narrow, by our tests."], "caution": "Some of these results are doubtful; see the notes after them.", "structure": {"cell": {"a": 3.484, "b": 12.075, "c": 5.985}, "sites": [["Ba", "4c", 0, 0.3717, 0.25], ["Mg", "4c", 0, 0.1039, 0.25], ["O", "4a", 0, 0, 0], ["O", "4c", 0, 0.6887, 0.25]], "relaxed_in": "r²SCAN", "starting_structure": "a calculated one from the Open Quantum Materials Database"}, "values": {"host_band_gap_eV": 4.68, "stable_charges": [1, 0, -1], "transition_levels": [{"charges": "+1/0", "above_valence_band_eV": 1.25, "below_conduction_band_eV": 3.44}, {"charges": "0/-1", "above_valence_band_eV": 2.55, "below_conduction_band_eV": 2.14}]}, "ground_state": {"method": "r²SCAN", "program": "our DFT code", "energy_above_hull_meV_per_atom": 72, "magnetic_order": "none"}, "notes_on_the_results": {"notes": ["VASP then ran HSE06 on three of the defect's structures and on the perfect cell, with the atoms held. Those are the states that were stable in r²SCAN or might become so, and the hybrid hasn't tested any other charge. The valence-band top is the perfect cell's highest level, moved by r²SCAN's step from its k-point to the true top, and the gap of 4.7 eV is HSE06's by our DFT code.", "As the Fermi level rises through the gap, the defect's charge goes from +1 to 0, then −1. (+1/0) lies 1.25 eV above the valence-band top and 3.44 eV below the conduction-band bottom. (0/−1) lies 2.55 eV above the valence-band top and 2.14 eV below the conduction-band bottom.", "Counting from the valence-band top, the study from r²SCAN's energies, in the same gap, has (+1/0) at 1.30 eV; (0/−1) at 2.59 eV.", "At a charge of −1, it has 2 Mg at 2.06 Å and 3 Ba at 2.71 to 2.99 Å, where O had 2 Mg at 2.02 Å and 3 Ba at 2.81 to 3.08 Å. At a charge of 0, with one unpaired electron and 86% of the atoms' spin on one N, it has 2 Mg at 2.11 Å and 3 Ba at 2.85 to 2.98 Å, where O had 2 Mg at 2.02 Å and 3 Ba at 2.81 to 3.08 Å. At a charge of +1, with two unpaired electrons and 84% of the atoms' spin on one N, it has 2 Mg at 2.16 Å and 4 Ba at 3.01 to 3.14 Å, where O had 2 Mg at 2.02 Å and 4 Ba at 2.81 to 3.08 Å.", "HSE06 often makes so wide a gap too narrow, by a few tenths of an eV or, in the widest, by over 2 eV, so levels may lie further from one edge or both than is given, and one just inside the true gap may be missed.", "The remaining notes are on the crystal's structure and ground state.", "The crystal's relaxation began in space group Pnma with 16 atoms in the primitive cell, and ended within 0.03 Å of the higher symmetry of space group Cmcm.", "Another structure of this formula, one from the Materials Project in space group P3_121, lies 17 meV per atom below the crystal."], "on_the_method": {"known_error": "Only two deep acceptors' levels were checked, which were 0.06 and 0.13 eV deeper than measured."}}, "run_times": {"this_property": ["Our DFT code, r²SCAN single point (8 atoms, 80 k-points): 7 s on 4 vCPUs (Intel Xeon).", "Our DFT code, HSE06 single point with band energies (8 atoms, 48 k-points, bands at 1 k-point): 15 s on 16 vCPUs (Intel Xeon).", "Our DFT code, r²SCAN single point with band energies (8 atoms, 162 k-points, bands at 4 k-points): 9 s on 4 vCPUs (Intel Xeon).", "Our DFT code, r²SCAN DFPT Γ-point phonons, permittivity and Born charges with their ground state (8 atoms, 80 k-points, further k-points of its own for the field's response): 12 s on 16 vCPUs (AMD EPYC).", "pydefect, finite-size charge corrections, 13 runs: 1 to 3 s each on 4 vCPUs, summing to 27 s.", "Its runs, timed or not, include those on the perfect crystal, and the semilocal search for the defect's structures."]}}